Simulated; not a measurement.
{"formula": "Sc2Te3", "space_group": "R-3", "property": "refractive index and optical absorption", "method": {"name": "r²SCAN with spin–orbit coupling, by independent particles, with the shift that would give HSE06's gap without the coupling, and without excitons, local fields or phonons", "program": "dft", "known_error": "In our tests it missed 15 measured gaps of compounds of Tl, Pb or Bi by 0.4 eV on average, mostly too low, and eight refractive indices were 4% too high."}, "notes": ["Each transition is smeared by 0.1 eV, which limits how well an onset is placed.", "The remaining notes are on the crystal's structure and ground state.", "The ground state's two gaps alone don't show whether spin–orbit coupling has inverted the bands.", "Without spin–orbit coupling, a narrow gap in r²SCAN+rVV10 of a compound of Sb, Te, Hg or Tl can be too wide as well as too narrow.", "With spin–orbit coupling a gap in r²SCAN+rVV10 is usually too narrow, unless the bands are inverted, so it needn't be nearer the real one than the gap without."], "caution": "Some of these results are doubtful; see the notes after them.", "values": {"refractive_index_at_long_wavelengths": 3.38, "electronic_permittivity": 11.4, "refractive_index_at_589_nm": 3.87, "refractive_index_at_589_nm_by_polarisation": {"across c": 4.09, "along c": 3.41}, "birefringence_at_long_wavelengths": 0.041, "birefringence_at_589_nm": 0.681, "abbe_number": null, "onset_of_direct_absorption_at_1_per_μm_eV": 0.81, "onset_above_band_gap_eV": 0.21, "onset_of_direct_absorption_at_10_per_μm_eV": 1.66, "direct_absorption_at_589_nm_per_μm": 25, "efficiency_of_an_ideal_solar_cell_0.5_μm_thick_by_direct_absorption_percent": 16.4}, "structure": {"cell": {"a": 7.14, "c": 20.356}, "sites": [["Sc", "3a", 0, 0, 0], ["Sc", "3b", 0, 0, 0.5], ["Sc", "6c", 0, 0, 0.1719], ["Te", "18f", -0.0012, 0.3382, 0.2501]], "relaxed_in": "r²SCAN+rVV10", "starting_structure": "a calculated one from the Open Quantum Materials Database"}, "ground_state": {"method": "r²SCAN+rVV10", "program": "dft", "energy_above_hull_meV_per_atom": 0, "magnetic_order": "none"}, "notes_on_the_results": {"notes": ["Every transition is moved up by 0.44 eV, which without the coupling would make the least direct gap 1.05 eV, as in HSE06. The coupling narrows r²SCAN's least direct gap by 0.30 eV, to 0.31 eV, which the shift makes 0.74 eV. It narrows r²SCAN's band gap by 0.30 eV, and the same change turns the 0.90 eV in HSE06 into 0.60 eV.", "Some polarisation reaches 1 per μm at 0.74 eV, and at 0.93 eV all of them do, a spread of 0.19 eV. By axis, it is first reached at 0.93 eV across c and 0.74 eV along c.", "Up to 8 eV, the mean ε₂, smoothed, has a peak of 12 at 2.5 eV.", "Light of 589 nm lies above the direct gap, so the index there is the real part of a complex one, which we haven't tested and which can change fast with the wavelength. The mean index doesn't rise from 656 nm to 486, where it is 3.97 and 3.40, so it has no Abbe number.", "Sunlight (AM1.5G) offers 62.3 mA/cm² above the band gap of 0.60 eV, of which a film 500 nm thick on a mirror, with no reflection at its front, absorbs 54.4 by direct transitions. With only the radiative loss of a perfect absorber with that gap, a film's efficiency would be 16.4%. That is as uncertain as the absorption near the edge.", "Without the coupling, by the same functional and shift, absorption would reach 1 per μm at 1.11 eV, which is 0.21 eV above its band gap of 0.90 eV; the spread between polarisations would be 0.10 eV; at 589 nm the absorption would be 25 per μm and the index 3.96; a film's efficiency would be 24.6%.", "The shift exceeds the unshifted direct gap with the coupling, so the strength of the absorption near the edge is uncertain.", "The onsets share the error of HSE06's gap. In our tests on 27 semiconductors to which it gave under 1 eV, HSE06 missed the measured gap by 0.2 eV on average."]}, "run_times": {"this_property": ["r²SCAN single point, 2 runs (10 atoms): 6 s (50 k-points) and 11 s (162 k-points) on 4 vCPUs (AMD EPYC).", "r²SCAN single point with band energies (10 atoms, 98 k-points, bands at 89 k-points): 10 s on 16 vCPUs (AMD EPYC).", "r²SCAN single point with band energies, 2 runs (10 atoms, 98 k-points): 10 s (bands at 31 k-points) and 11 s (bands at 19 k-points) on 4 vCPUs (AMD EPYC).", "HSE06 single point with band energies (10 atoms, 4×4×4 k-mesh, bands at 1 k-point): 52 s on 16 vCPUs (AMD EPYC).", "r²SCAN+SOC single point with band energies (10 atoms, 4×4×4 k-mesh, with a search for the band edges over many further k-points): 10 s on 16 vCPUs (AMD EPYC).", "r²SCAN+SOC single point with independent-particle optics (10 atoms, 200 k-points, 1,600-point k-mesh for the optics, 146 empty bands): 64 min on 16 vCPUs (AMD EPYC).", "r²SCAN single point with independent-particle optics (10 atoms, 200 k-points, 1,600-point k-mesh for the optics, 73 empty bands): 1.8 min on 16 vCPUs (AMD EPYC).", "r²SCAN single point with independent-particle optics (10 atoms, 100 k-points, 73 empty bands): 9.2 min on 4 vCPUs (AMD EPYC).", "Together these used 18 vCPU-hours."]}}